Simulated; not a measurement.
{"formula": "Cr4WF12", "space_group": "I4/mmm", "property": "band gap and magnetic moments under pressure", "method": {"name": "r²SCAN+U (U = 1 eV on Cr and 3 eV on W), from cells of slightly less and more volume with the shape and atoms relaxed, at 0 K", "program": "dft", "known_error": "In our tests of r²SCAN on nine mostly stiff crystals without moments, the gap's dE/d ln V was on average 1.0 eV from the measured one and its dE/dP 7 meV per GPa, though a soft crystal's error per GPa can be many times that, and those tests say nothing of a magnet's slopes."}, "notes": ["The slopes leave out spin–orbit coupling, which can change them.", "The remaining notes are on the crystal's structure and ground state.", "The gap in r²SCAN+U may be too narrow, but a U on Mo or W can also open a gap in a crystal that is really a metal.", "The magnetic orders were compared without spin–orbit coupling, which is strong on W, and can change which is lowest.", "r²SCAN+U can choose the wrong magnetic order, or give one to a crystal that really has none."], "caution": "The crystal's structure or ground state is in some doubt; see the notes after the results.", "structure": {"cell": {"a": 8.301, "c": 7.392}, "sites": [["Cr", "8f", 0.25, 0.25, 0.25], ["W", "2a", 0, 0, 0], ["F", "8h", 0.3009, 0.3009, 0], ["F", "16n", 0, 0.2048, 0.165]], "relaxed_in": "r²SCAN+U (U = 1 eV on Cr and 3 eV on W)", "starting_structure": "a calculated one from the Alexandria database"}, "values": {"gap_slope_with_pressure_meV_per_GPa": -34.2, "gap_slope_with_log_volume_eV": 2.09, "least_direct_gap_slope_with_log_volume_eV": 2.03, "log_moment_slope_with_log_volume": 0.02, "hydrostatic_bulk_modulus_GPa": 61.2}, "ground_state": {"method": "r²SCAN+U", "program": "dft", "energy_above_hull_meV_per_atom": 239, "band_gap_eV": 1.01, "band_gap_with_spin_orbit_eV": 1.01, "magnetic_order": "ferromagnetic"}, "notes_on_the_results": {"notes": ["With 2% less and more volume (steps of 0.02 in ln V), and the shape and atoms relaxed, in the same magnetic order, the pressure changes by +1.28 and −1.17 GPa, which is a bulk modulus of 61.2 GPa. Each 1% of volume changes a by 0.39% and c by 0.23%.", "The r²SCAN+U gap changes by −43 meV when squeezed and by +41 meV when stretched, so dE/d ln V is 2.09 eV and dE/dP is −34.2 meV per GPa.", "The least direct gap changes by −41 meV when squeezed and by +40 meV when stretched, so its dE/d ln V is 2.03 eV and its dE/dP is −33.1 meV per GPa.", "The integral of the spin density's size, which is 1.07 μB per atom, changes by −0.03% when squeezed and by +0.03% when stretched, so d ln m/d ln V is 0.02. The net moment doesn't change.", "The remaining notes are on the crystal's structure and ground state.", "The lowest calculated mixture of competing phases rests on the fitted energy of W, with which that metal's compounds are usually off by 0.1 eV for each of its atoms, and seldom by over 0.3. Alloys and other metal-rich compounds of W are left out in r²SCAN+U, and one of them might lower the mixture.", "The gap depends on the magnetic order: on the k-points of the final runs in r²SCAN+U, an order with opposed spins at +3.1 meV per Cr or W atom has a gap about 0.4 eV wider than the given order's."]}, "run_times": {"this_property": ["r²SCAN+U relaxation in a fixed cell, 5 runs (17 atoms, 192 k-points, spin-polarised): from 13 s (1 step) to 30 s (4 steps) on 16 vCPUs (AMD EPYC), summing to 95 s.", "r²SCAN+U single point with band energies, 3 runs (17 atoms, 192 k-points, bands at 29 k-points, spin-polarised): 14 to 16 s each on 16 vCPUs (AMD EPYC), summing to 46 s.", "Together these used 38 vCPU-minutes."]}}